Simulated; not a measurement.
{"formula": "SnW2O8", "space_group": "P2/c", "property": "large polarons", "method": {"name": "r²SCAN, by Fröhlich's model and Feynman's solution of it, from the band masses, the Born charges and the vibrations at Γ", "program": "dft", "known_error": "In our tests on six simple semiconductors and halides, the electrons' coupling lay within 20% of the value that follows from measurements in five (listed by Devreese, arXiv:cond-mat/0004497) and was half of it in CuCl (whose measured phonon we took from memory), and holes, edges of d or f bands and compounds of Pb, Bi or Po weren't tested."}, "notes": ["Spin–orbit coupling is left out. Where an edge is made of the levels of Sn or W, other than s levels, it can change that carrier's mass severalfold, and the other values change with the mass.", "Masses are in electron masses, at the polar phonons' energy from each band edge, and α is the Fröhlich coupling. The model leaves out short-range forces, which can trap a carrier whatever its α.", "Here k is in the reciprocal vectors of the cell that is given.", "The remaining notes are on the crystal's structure and ground state.", "In a wide-gap oxide of Ti, V, Nb, Ta, Mo or W, the gap in r²SCAN is typically 0 to 15% below the measured edge of absorption, by our tests."], "structure": {"cell": {"a": 4.945, "b": 5.819, "c": 10.592, "beta": 117.32}, "sites": [["Sn", "2e", 0, 0.1704, 0.25], ["W", "4g", 0.2228, 0.3216, 0.9844], ["O", "4g", 0.1675, 0.3926, 0.6118], ["O", "4g", 0.2199, 0.157, 0.129], ["O", "4g", 0.2574, 0.0999, 0.8769], ["O", "4g", 0.3194, 0.3963, 0.3948]], "relaxed_in": "r²SCAN", "starting_structure": "a calculated one from the Alexandria database"}, "values": {"electron_frohlich_coupling": 2.18, "electron_polaron_binding_meV": 147, "electron_polaron_mass_m_e": 1.4, "hole_frohlich_coupling": null, "hole_polaron_binding_meV": null, "hole_polaron_mass_m_e": null, "mean_longitudinal_polar_phonon_meV": 66}, "ground_state": {"method": "r²SCAN", "program": "dft", "energy_above_hull_meV_per_atom": 67, "magnetic_order": "none"}, "notes_on_the_results": {"notes": ["ε∞ is 4.35 and ε₀ is 13.1, and 1/ε∞ − 1/ε₀, as a mean over directions, is 0.153. The longitudinal polar modes that screen most lie between 31 and 119 meV. One mean stands for them only roughly.", "Electrons, at the zone-boundary point k = (0.5, 0, 0): the conductivity mass is 0.89, and α uses ⟨√m⟩² = 0.89. Summed over the polar modes, α is 2.18, and with a mean phonon of 66 meV the length √(ħ/2mω) is 8.1 Å. The polaron is bound by 147 meV, and its mass is 1.4.", "Holes, at Γ: the conductivity mass is 4.3, and α uses ⟨√m⟩² = 9.6. Summed over the polar modes, α is 7.10, and with a mean phonon of 66 meV the length √(ħ/2mω) is 2.5 Å. The polaron is bound by 546 meV, and its mass is 50. By direction and band, the masses run from about 4.3 to 25 or more, so one mass stands for them only roughly. The polaron's binding and mass are unsure, since so strongly coupled a carrier may well trap itself and hop, which a large polaron's model doesn't describe. None of these numbers for the holes counts as a value, since in some directions their band turns back short of the energy at which its mass is fitted, which can make the conductivity mass several times too light, and since in r²SCAN another valley at the zone-boundary point k = (0.5, 0.5, 0), or a flat stretch of the band, lies within 0.05 eV of their edge, and the model leaves that out."]}, "run_times": {"this_property": ["r²SCAN DFPT Γ-point phonons, permittivity and Born charges with their ground state (22 atoms, 36 k-points, further k-points of its own for the field's response): 74 s on 16 vCPUs (Intel Xeon).", "r²SCAN single point with band energies, 2 runs (22 atoms, 36 k-points, bands at 105 k-points): 23 to 26 s each on 16 vCPUs (Intel Xeon).", "r²SCAN single point with band energies, 5 runs (22 atoms, 36 k-points): from 17 s (bands at 1 k-point) to 25 s (bands at 15 k-points) on 4 vCPUs (Intel Xeon), summing to 1.9 min.", "Together these used 40 vCPU-minutes."]}}